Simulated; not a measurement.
{"formula": "PdP3O9", "space_group": "Cc", "property": "band gap and magnetic moments under pressure", "method": {"name": "r²SCAN, from cells of slightly less and more volume with the shape and atoms relaxed, at 0 K", "program": "dft", "known_error": "In our tests of r²SCAN on nine mostly stiff crystals without moments, the gap's dE/d ln V was on average 1.0 eV from the measured one and its dE/dP 7 meV per GPa, though a soft crystal's error per GPa can be many times that, and those tests say nothing of a magnet's slopes."}, "notes": ["The remaining notes are on the crystal's structure and ground state.", "r²SCAN can choose the wrong magnetic order, or give one to a crystal that really has none."], "caution": "Some of these results are doubtful; see the notes after them.", "structure": {"cell": {"a": 13.414, "b": 6.46, "c": 9.552, "beta": 128.98}, "sites": [["Pd", "4a", 0, 0.2414, 0], ["P", "4a", 0.1335, 0.0996, 0.8131], ["P", "4a", 0.2421, 0.4415, 0.7337], ["P", "4a", 0.3613, 0.0809, 0.6811], ["O", "4a", 0.0204, 0.1068, 0.8067], ["O", "4a", 0.127, 0.039, 0.1803], ["O", "4a", 0.1535, 0.4144, 0.0801], ["O", "4a", 0.1628, 0.3238, 0.7795], ["O", "4a", 0.2638, 0.0544, 0.0071], ["O", "4a", 0.2763, 0.2767, 0.6466], ["O", "4a", 0.3572, 0.4728, 0.4089], ["O", "4a", 0.3853, 0.0291, 0.3395], ["O", "4a", 0.4734, 0.139, 0.694]], "relaxed_in": "r²SCAN", "starting_structure": "a calculated one from the Alexandria database"}, "values": {"gap_slope_with_pressure_meV_per_GPa": 22.6, "gap_slope_with_log_volume_eV": -1.46, "least_direct_gap_slope_with_log_volume_eV": -2.11, "log_moment_slope_with_log_volume": -0.03, "hydrostatic_bulk_modulus_GPa": 64.9}, "ground_state": {"method": "r²SCAN", "program": "dft", "energy_above_hull_meV_per_atom": 22, "band_gap_eV": 0.92, "magnetic_order": "ferromagnetic", "kind_of_order_is_decided_in_this_method": false}, "notes_on_the_results": {"notes": ["With 2% less and more volume (steps of 0.02 in ln V), and the shape and atoms relaxed, in the same magnetic order, the pressure changes by +1.34 and −1.26 GPa, which is a bulk modulus of 64.9 GPa. Each 1% of volume changes a by 0.38%, b by 0.15% and c by 0.45%, and the angles too.", "The r²SCAN gap changes by +27 meV when squeezed and by −32 meV when stretched, so dE/d ln V is −1.46 eV and dE/dP is 22.6 meV per GPa.", "The least direct gap changes by +42 meV when squeezed and by −42 meV when stretched, so its dE/d ln V is −2.11 eV and its dE/dP is 32.4 meV per GPa.", "The integral of the spin density's size, which is 0.08 μB per atom, changes by +0.11% when squeezed and by +0.01% when stretched, so d ln m/d ln V is −0.03. The net moment doesn't change.", "Its elastic constants didn't settle whether the structure is mechanically stable, and these results are for it with its symmetry kept.", "The remaining notes are on the crystal's structure and ground state.", "The crystal lies 22 meV per atom above another structure of this formula, one built by analogy with a form of IrP₃O₉, in space group P-1.", "The magnetic order is undecided, since the lowest states are too close to rank with confidence.", "The gap depends on the order: in r²SCAN and on the same k-points, another state, with opposed spins and no net moment, has a gap that is 0.13 eV wider.", "Without a U, the gap in r²SCAN of a compound with moments on an open d shell can be several times too narrow."]}, "run_times": {"this_property": ["r²SCAN relaxation in a fixed cell, 7 runs (26 atoms, 144 k-points, spin-polarised): from 61 s (4 steps) to 2.6 min (7 steps) on 16 vCPUs, summing to 11 min.", "r²SCAN single point with band energies, 3 runs (26 atoms, 144 k-points, spin-polarised): from 26 s (bands at 46 k-points) to 34 s (bands at 45 k-points) on 16 vCPUs (AMD EPYC), summing to 91 s.", "Together these used 3.4 vCPU-hours."]}}